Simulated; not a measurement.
{"title": "On bare Cr₂O₃(01-12), one Cr atom takes 1 HCOO", "sort": "removal by an acid", "process": "A model of a step in thermal atomic layer etching. Materials and reagents are varied systematically, so this pair needn't be a known or workable etch.", "surface": "bare Cr₂O₃(01-12). The reacting atom is one of the top Cr atoms, chosen for its low coordination. It starts with 5 O as neighbours.", "notation": "Each energy is that of its equation's right side less the left, so it's negative where energy is released. What isn't in square brackets is a gas.", "series": [{"series": "On oxides, a metal atom takes 1 HCOO", "what_changes": "the surface", "here": "bare Cr₂O₃(01-12)"}, {"series": "On bare Cr₂O₃(01-12), one Cr atom takes 1 of an anionic ligand", "what_changes": "the ligand", "here": "HCOO"}, {"series": "On bare Cr₂O₃(01-12), one Cr atom takes one HCOO after another", "what_changes": "their number", "here": 1}], "method": {"slab": "The slab was cut from the crystal, at r²SCAN+rVV10's lattice, as a stoichiometric and nonpolar one whose ending the learned potential PET-MAD chose. Both its sides were relaxed in r²SCAN+rVV10 before its lowest atoms were held. Its ions start in high spin, in an antiferromagnetic order. The searches for lower electronic states keep that order, and no Hubbard U is used. For this record DFT relaxed all but the 40 held atoms of the slab's 150 (Cr₆₀O₉₀), in a periodic cell of 11.22 by 11.79 Å at 86° (1.32 nm²) that is 30 Å high.", "dft": "Plane-wave PAW DFT in our DFT code, with a cutoff of 570 eV (around which the plane waves fade out), the Γ point alone, Gaussian smearing of 0.02 eV and a dipole correction. Each gas is one molecule in a box, at the same cutoff. Structures were converged on r²SCAN+rVV10's own forces, to 0.03 eV/Å unless a doubt says otherwise, by our optimiser, in which a learned potential only chooses the next point. Each energy is then a single point with a search for lower electronic states, magnetic ones included. The values in HSE06-D3(BJ), rev-vdW-DF2, RPBE and ωB97M-V are such single points on r²SCAN+rVV10's structures, and not those methods' own minima or saddles. RPBE has no dispersion term, so can put a state that dispersion binds, as it does a large adsorbed molecule, far too high.", "search": "Each changed surface was searched with the potential PET-MAD-S 1.6, learned from r²SCAN without spin, with D3(BJ) added, in 432 relaxations from random starts, short hot dynamics, ligands placed anew, hops of anions and hops of protons. That potential was shown Ga in place of Cr. The lowest forms were then annealed and ranked again by a second learned potential, for further starts. Only forms in which every ligand is whole and bonded to the reacting atom, and no other metal atom has moved by over 1.6 Å, were counted. Those counts include a deeper search, from new starts and with more moves of anions, for the surface with 1 HCOO on its Cr atom and 1 H on its O atoms. Molecules' shapes and spins were searched with the learned potential OrbMol-v2. DFT relaxed the lowest one or few of each, and its own lowest is given. A lower form may exist."}, "known_errors": ["This sort missed our check against whether acetylacetone etches oxide powders continuously, a little or not at all, which tests only an order. Over 9 cases, the energy of an atom's whole removal from one flat face in r²SCAN+rVV10 put 7 of 20 like pairs (35%) in the measured order, where the mark was 75% and chance gives 50%. So these energies alone don't tell which oxides an acid etches. No other acid was tested. Split afterwards, 4 of 6 pairs of one valence were right, but only 3 of the other 14. The likely reason is that these energies lack the entropy of the gas that is used up, and so favour a metal that takes more ligands.", "A search with twice the effort and another seed led DFT to a form of one of the changed surfaces over 0.1 eV lower in 11 of 46 repeated cases (by up to 1.33 eV). Those repeats were made without any deeper search. On halides, slabs with 1.5 to 2.1 times the atoms changed 12 cases' energies by 0.076 eV on average (2.1% of their mean size), and by at most 0.22. VASP, on the same structures and where it found the same total moments, changed 26 cases' energies by 0.035 eV on average (1.3% of their mean size), and by at most 0.18. A finer k-mesh changed 24 cases' energies by 0.007 eV on average (0.2% of their mean size), and by at most 0.08.", "With two or more ligands on the atom, one search alone can miss a far lower form. ", "Molecules and crystals passed our check of the changes between like cases, against measured or tabulated enthalpies, which include the vibrations that these energies lack. r²SCAN+rVV10's mean errors, with their shares of the enthalpies' mean size, were 0.17 eV (5%) for 19 sublimations of halides, 0.10 eV (9%) for 13 gaseous dimers and adducts, 0.31 eV (33%) for 9 gas reactions that each exchange two to four F for Cl (half of it from InF₃ alone) and 0.33 eV (35%) for 4 reactions that form gaseous acetylacetonates. In the first two groups its values mostly lie above the enthalpies. On r²SCAN+rVV10's structures the four shares were 4, 8, 50 and 52% in HSE06-D3(BJ); 11, 10, 39 and 46% in rev-vdW-DF2; 43, 42, 41 and 53% in RPBE; 4, 5, 35 and 24% in ωB97M-V.", "Energies are electronic ones, extrapolated to no smearing, with no zero-point, thermal or entropy terms and no spin–orbit coupling. They hold for this slab and coverage, and the slab's size wasn't varied for this case.", "These are differences between minima. No barrier was calculated, nor any decomposition of the ligands, and each gas is the one written molecule, though some would condense or form larger ones."], "values": [{"quantity": "energy to take up the last ligand from its acid", "definition": "[the starting surface] + HCOOH → [the surface with 1 HCOO on its Cr atom and 1 H on its O atoms]", "eV": {"r²SCAN+rVV10": -2.68, "HSE06-D3(BJ)": -2.57, "rev-vdW-DF2": -2.19, "RPBE": -1.35, "ωB97M-V": -2.78}, "agreement": "The 4 methods with dispersion agree on the sign, and span 0.59 eV, or 22% of r²SCAN+rVV10's value. RPBE, without dispersion, has the same sign as r²SCAN+rVV10."}], "states": {"about": "All of these are r²SCAN+rVV10's, unless a key names another method. An atom's number is its place in the cell, and a bonded neighbour is any atom within about 1.3 times the sum of the covalent radii. Atoms' moments are Hirshfeld's. A slab's gap and edges are those of the whole thin slab at its k-points, surface states and underside included, so they aren't the material's own. The dipole is the whole cell's, and is positive where its positive end is on top. Numbers differ from state to state. Positions are those of the reacting atom, its ligands and their bonded neighbours, or of the atoms around a vacancy, with the vacuum along +z.", "each": [{"state": "the starting surface", "formula": "Cr₆₀O₉₀", "bonded_neighbours_Å": {"Cr60": "O133 1.88, O130 1.92, O131 1.94, O117 1.98, O127 2.04"}, "bonds_that_tie_it_to_the_surface_Å": {"Cr60": [1.88, 1.92, 1.94, 1.98, 2.04]}, "bader_charges_e": {"Cr60": 1.8}, "moments_muB": {"cell": 0.0, "Cr60": 2.66, "sizes on the other Cr": "2.56 to 2.66"}, "gap_eV": {"r²SCAN+rVV10": 1.7, "HSE06-D3(BJ)": 3.54}, "band_edges_from_the_vacuum_eV": {"r²SCAN+rVV10": {"highest_filled": -5.16, "lowest_empty": -3.45}, "HSE06-D3(BJ)": {"highest_filled": -6.39, "lowest_empty": -2.85}}, "dipole_e_Å": 0.0, "positions_Å": "Cr60 1.31 7.80 14.93; O117 2.99 8.68 14.37; O127 2.21 6.06 14.37; O130 0.54 7.76 13.18; O131 -0.12 6.57 15.38; O133 0.35 9.36 15.38"}, {"state": "the surface with 1 HCOO on its Cr atom and 1 H on its O atoms", "formula": "Cr₆₀CH₂O₉₂", "other_starts_relaxed_by_dft_lie_higher_by_eV": [0.05, 0.06], "bonded_neighbours_Å": {"Cr60": "O133 1.90, O131 1.98, O117 1.98, O130 2.01, O152 2.04, O127 2.08", "H151": "O136 0.97"}, "bonds_that_tie_it_to_the_surface_Å": {"Cr60": [1.9, 1.98, 1.98, 2.01, 2.08]}, "ligands'_bonds_to_metal_atoms_Å": ["HCOO: O152–Cr60 2.04, O154–Cr53 1.99"], "rise_from_its_starting_place_Å": 0.12, "bader_charges_e": {"Cr60": 1.86, "O152": -1.27, "O154": -1.23, "sum over the ligands": -0.7}, "moments_muB": {"cell": 0.0, "Cr60": 2.65, "sizes on the other Cr": "2.55 to 2.66"}, "gap_eV": {"r²SCAN+rVV10": 1.41, "HSE06-D3(BJ)": 3.17}, "band_edges_from_the_vacuum_eV": {"r²SCAN+rVV10": {"highest_filled": -5.02, "lowest_empty": -3.61}, "HSE06-D3(BJ)": {"highest_filled": -6.22, "lowest_empty": -3.05}}, "dipole_e_Å": 0.03, "positions_Å": "Cr53 4.86 8.97 15.03; Cr60 1.38 7.83 15.05; O117 2.99 8.68 14.29; O127 2.24 6.06 14.38; O130 0.55 7.76 13.21; O131 -0.11 6.57 15.41; O133 0.34 9.38 15.38; O136 4.68 6.96 15.45; H151 3.97 6.81 16.09; O152 2.34 7.92 16.84; C153 3.08 8.82 17.33; O154 4.12 9.33 16.84; H155 2.80 9.19 18.33"}, {"state": "HCOOH", "formula": "CH₂O₂", "bonded_neighbours_Å": {"H1": "O2 0.97"}, "bader_charges_e": {"H1": 0.59, "O4": -1.21}}]}, "run_times": ["r²SCAN+rVV10 relaxation in our DFT code, with the learned potential PET-MAD choosing the steps, 4 runs (150 to 155 atoms): 341 to 1,875 s each on 16 vCPUs (AMD EPYC, Intel Xeon).", "r²SCAN+rVV10 single point in our DFT code, with a search for lower electronic states, 4 runs (150 to 155 atoms): 132 to 275 s each on 16 vCPUs (AMD EPYC, Intel Xeon).", "search for low forms with the learned potential PET-MAD and D3(BJ), 4 runs (152 to 155 atoms): 1,632 to 3,171 s each on 16 vCPUs (AMD EPYC, Intel Xeon).", "search for low forms with the learned potential PET-MAD and D3(BJ) (150 atoms): 2,952 s on 32 vCPUs (AMD EPYC).", "rev-vdW-DF2 single point in our DFT code, with a search for lower electronic states, 2 runs (150 to 155 atoms): 69 to 572 s each on 16 vCPUs (AMD EPYC, Intel Xeon).", "RPBE single point in our DFT code, with a search for lower electronic states, 2 runs (150 to 155 atoms): 64 to 116 s each on 16 vCPUs (AMD EPYC, Intel Xeon).", "HSE06-D3(BJ) single point in our DFT code, with a search for lower electronic states (150 atoms): 34 s on one H200.", "ωB97M-V single point in our DFT code, with a search for lower electronic states (150 atoms): 69 s on one H200.", "anneals by molecular dynamics, and relaxations with a learned potential, and not DFT (155 atoms): 100 s on one shared H100.", "HSE06-D3(BJ) single point in our DFT code, with a search for lower electronic states (155 atoms): 26 s on one H100.", "ωB97M-V single point in our DFT code, with a search for lower electronic states (155 atoms): 85 s on one H100.", "search for a molecule's low forms with the learned potential OrbMol-v2 (5 atoms): 11 s on 8 vCPUs (AMD EPYC).", "r²SCAN+rVV10 relaxation of a molecule in our DFT code, with the learned potential OrbMol-v2 choosing the steps (5 atoms): 16 s on 16 vCPUs (AMD EPYC).", "r²SCAN+rVV10 single point of a molecule in our DFT code, with a search for lower electronic states (5 atoms): 40 s on 8 vCPUs (AMD EPYC).", "rev-vdW-DF2 single point of a molecule in our DFT code, with a search for lower electronic states (5 atoms): 21 s on 8 vCPUs (AMD EPYC).", "RPBE single point of a molecule in our DFT code, with a search for lower electronic states (5 atoms): 13 s on 8 vCPUs (AMD EPYC).", "HSE06-D3(BJ) single point of a molecule in our DFT code, with a search for lower electronic states (5 atoms): 28 s on 8 vCPUs (AMD EPYC).", "ωB97M-V single point of a molecule in our DFT code, with a search for lower electronic states (5 atoms): 72 s on 8 vCPUs (AMD EPYC)."]}